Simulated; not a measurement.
{"material": "amorphous C₅₀H₅₀ at 1.538 g/cm³", "family": "covalent amorphous films", "design": {"base": "C", "second": "H", "second_percent": 50, "third": null, "third_percent": 0, "fourth": null, "fourth_percent": 0, "packing": 69}, "nominal_atomic_percent": {"C": 50.0, "H": 50.0}, "method": "One cell of this glass, which learned potentials quenched from the melt and DFT then relaxed. One cell's values scatter about the glass's. Springs hindered gas molecules from forming while it was hot, and where there is Si they also hinder any O from bonding to C or H. The density is an input. So fast a quench leaves far more dangling bonds than a real film has, and the composition may really crystallise or unmix. VASP then calculated the cells in r²SCAN+rVV10 at one k-point, without spin. A cell counts as relaxed if no force is over 0.15 eV/Å. A learned potential proposes how the ions follow a strain or a field, and directions in which it slides are pinned. That can leave one cell's modulus a fifth too high. The moduli are Voigt's averages, an upper bound. Neighbours are counted within 0.4 Å of the sum of their covalent radii but not across four-membered rings, and their means are over the atoms other than hydrogen. The mean bond length averages each kind of bond's median, and leaves out bonds to hydrogen. The formation energy is from the elements' crystals and molecules, whose runs had their own cutoff and k-meshes, with no correction. The electrons' responses are plain r²SCAN's. The spectrum is of independent electrons on a finer mesh, with the empty bands raised by HSE06's shift. The index is at 633 nm, from ε∞ in a finite field, with that spectrum's dispersion. A defect's absorption can pull a cell's index below √ε∞.", "check_against_measurements": {"summary": "Against measurements on deposited films, at their measured densities, this method's mean error, and its root-mean-square error in a change, were: Young's modulus 15% high and 31% (9 cases, and 4 with no value); index 31% high and 76% (10 cases, and 7 with no value); dielectric constant κ 4% low and 23% (13 cases, and 1 with no value). Over amorphous materials of all sorts, they were 1% high and 2% for 50 bond lengths, and 1% high and 13% for 53 coordination numbers. The index did no better than predicting no change. No formation energy or thermal conductivity was compared.", "properties": {"Young's modulus": {"bar": "missed, with an error in a change of 31%, against a bar of 22% and 143% for predicting no change", "least_change_taken_as_resolved": "37%"}, "dielectric constant κ": {"bar": "missed, with an error in a change of 23%, against a bar of 15% and 40% for predicting no change", "least_change_taken_as_resolved": "27%"}, "mean bond length": {"bar": "missed, with an error in a change of 2.7% among films, against a bar of 2% and 22% for predicting no change", "least_change_taken_as_resolved": "4%"}, "mean coordination number": {"bar": "missed, with an error in a change of 13% (15% among films), against a bar of 10% and 69% for predicting no change", "least_change_taken_as_resolved": "17%"}}, "failed": {"refractive index": "an error in a change of 76%, against a bar of 3.5% and 18% for predicting no change"}}, "atoms_in_the_cell": {"C": 76, "H": 76}, "density_g_per_cm3": 1.538, "youngs_modulus_gpa": 67.358, "mean_coordination": 3.447, "mean_bond_length_angstrom": 1.493, "formation_energy_ev_per_atom": 0.082, "pressure_gpa": 3.761, "bulk_modulus_gpa": 51.27, "shear_modulus_gpa": 26.291, "failures": [], "structure_from_the_learned_potential": {"cubic_cell_side_angstrom": 10.223, "positions_angstrom": {"C": [[0.677, 9.899, 10.202], [0.543, 3.376, 9.527], [8.734, 7.631, 8.526], [6.704, 9.049, 5.031], [0.096, 4.814, 4.73], [6.91, 0.879, 0.61], [5.225, 1.449, 4.968], [0.089, 1.916, 9.525], [0.966, 1.002, 0.042], [3.843, 0.955, 2.466], [3.553, 5.767, 4.579], [2.506, 9.351, 1.405], [10.04, 7.472, 8.232], [7.427, 2.412, 5.109], [4.731, 1.727, 8.644], [4.604, 0.141, 5.323], [8.969, 2.012, 2.447], [6.728, 1.328, 7.232], [0.684, 9.792, 5.82], [0.463, 1.263, 4.043], [6.865, 5.172, 2.494], [5.187, 6.657, 1.7], [7.283, 3.784, 3.008], [2.734, 3.132, 2.5], [9.146, 6.564, 2.201], [1.936, 1.459, 0.953], [7.777, 5.789, 0.432], [10.025, 8.803, 5.131], [1.974, 2.805, 1.354], [6.595, 5.263, 0.046], [6.14, 1.266, 8.437], [9.474, 4.049, 9.172], [9.083, 4.783, 8.126], [3.019, 7.879, 3.354], [9.558, 7.537, 1.295], [7.695, 2.714, 2.172], [7.475, 6.066, 6.728], [4.219, 2.51, 4.475], [0.442, 4.327, 6.125], [4.504, 7.906, 5.415], [5.176, 4.967, 8.101], [8.235, 8.574, 9.558], [0.448, 6.476, 7.414], [3.811, 0.512, 8.625], [4.114, 7.128, 4.126], [6.276, 2.08, 6.028], [10.136, 5.249, 7.186], [4.167, 7.499, 9.816], [2.755, 0.486, 1.569], [7.188, 3.591, 4.359], [0.763, 7.589, 0.903], [8.0, 5.873, 1.808], [6.845, 2.334, 1.001], [3.32, 6.35, 0.027], [7.308, 9.468, 9.033], [3.961, 7.238, 1.053], [7.622, 6.865, 7.971], [9.409, 1.641, 3.851], [7.695, 5.316, 8.003], [5.227, 6.693, 3.207], [6.801, 0.463, 9.5], [6.3, 6.014, 3.588], [5.241, 9.186, 5.242], [1.808, 6.869, 6.948], [1.052, 3.803, 0.714], [8.532, 8.389, 0.711], [3.577, 2.25, 3.131], [1.346, 8.95, 0.736], [3.465, 8.356, 1.975], [5.771, 5.246, 1.325], [7.09, 10.194, 1.664], [8.474, 1.578, 4.931], [6.502, 4.754, 8.826], [1.77, 3.498, 8.632], [7.74, 8.991, 1.709], [0.998, 0.761, 5.309]], "H": [[5.992, 7.349, 1.407], [1.157, 1.365, 3.223], [1.727, 1.376, 5.83], [6.686, 4.343, 4.947], [5.167, 7.354, 9.438], [9.461, 9.27, 4.329], [1.795, 7.311, 5.957], [4.362, 4.487, 8.631], [2.0, 4.532, 8.396], [3.716, 5.348, 10.216], [6.476, 6.083, 6.332], [8.273, 6.049, 6.002], [0.453, 5.834, 4.601], [2.681, 8.746, 3.927], [5.817, 2.646, 1.216], [4.74, 3.466, 4.425], [0.776, 7.047, 10.173], [0.559, 4.183, 3.972], [10.193, 1.585, 8.487], [5.221, 4.518, 7.111], [9.301, 1.825, 9.94], [9.347, 8.31, 5.825], [4.138, 5.352, 5.399], [3.631, 5.081, 3.75], [7.186, 8.807, 5.983], [9.246, 4.799, 4.554], [0.498, 8.217, 8.606], [1.342, 6.979, 1.588], [6.673, 7.203, 8.355], [1.53, 4.261, 6.181], [2.619, 3.086, 9.173], [0.213, 4.048, 1.377], [4.046, 0.205, 3.227], [7.834, 8.542, 2.684], [6.927, 8.219, 4.367], [0.399, 8.015, 4.664], [6.718, 6.026, 4.57], [3.43, 2.664, 5.227], [2.291, 6.407, 9.965], [2.517, 5.824, 4.879], [0.048, 3.322, 6.267], [8.582, 6.035, 9.998], [9.777, 6.25, 3.015], [7.1, 2.906, 0.109], [4.784, 1.006, 1.893], [4.444, 2.412, 7.848], [1.577, 4.753, 0.613], [2.146, 7.232, 3.255], [7.18, 9.945, 4.647], [5.811, 3.008, 6.36], [4.076, 10.082, 7.794], [4.997, 4.482, 1.425], [8.714, 3.805, 9.902], [7.71, 0.881, 7.167], [3.543, 0.136, 5.555], [7.057, 9.271, 8.001], [3.574, 8.108, 5.94], [10.059, 9.639, 9.585], [9.78, 2.629, 2.053], [5.084, 7.24, 6.055], [3.625, 8.316, 9.371], [1.121, 9.502, 6.771], [4.607, 2.259, 9.592], [9.034, 1.097, 1.856], [4.402, 8.901, 2.148], [2.502, 6.033, 6.937], [6.814, 0.359, 2.64], [1.669, 2.935, 7.71], [2.218, 7.621, 7.624], [3.921, 10.178, 9.549], [2.764, 0.792, 8.53], [5.868, 1.256, 4.103], [2.556, 4.109, 2.923], [8.679, 0.819, 5.671], [6.636, 3.665, 8.839], [4.909, 6.013, 7.98]]}}, "structure_relaxed_by_dft": {"cubic_cell_side_angstrom": 10.223, "positions_angstrom": {"C": [[0.678, 9.854, 10.181], [0.539, 3.353, 9.522], [8.784, 7.666, 8.558], [6.733, 9.046, 5.039], [0.106, 4.826, 4.687], [6.804, 0.893, 0.589], [5.262, 1.436, 4.919], [0.078, 1.892, 9.498], [0.944, 0.97, 0.036], [3.862, 0.985, 2.382], [3.532, 5.757, 4.55], [2.504, 9.322, 1.386], [10.096, 7.47, 8.286], [7.47, 2.386, 5.119], [4.709, 1.754, 8.599], [4.622, 0.132, 5.27], [8.974, 1.903, 2.435], [6.722, 1.327, 7.214], [0.713, 9.744, 5.83], [0.488, 1.208, 4.048], [6.886, 5.147, 2.52], [5.213, 6.656, 1.705], [7.321, 3.757, 3.006], [2.642, 3.106, 2.548], [8.978, 6.736, 2.394], [1.886, 1.429, 0.958], [7.873, 5.781, 0.463], [10.059, 8.754, 5.137], [1.88, 2.785, 1.401], [6.694, 5.274, 0.058], [6.12, 1.281, 8.411], [9.491, 4.049, 9.134], [9.122, 4.808, 8.1], [3.028, 7.901, 3.365], [9.487, 7.674, 1.399], [7.732, 2.691, 2.149], [7.507, 6.115, 6.721], [4.283, 2.518, 4.416], [0.472, 4.353, 6.088], [4.519, 7.892, 5.42], [5.222, 4.978, 8.119], [8.264, 8.649, 9.563], [0.492, 6.492, 7.422], [3.768, 0.546, 8.573], [4.111, 7.121, 4.131], [6.29, 2.07, 5.999], [10.175, 5.275, 7.161], [4.171, 7.5, 9.822], [2.734, 0.469, 1.553], [7.261, 3.573, 4.359], [0.689, 7.561, 0.957], [8.031, 5.907, 1.877], [6.858, 2.353, 0.967], [3.307, 6.356, 0.043], [7.31, 9.481, 9.037], [3.979, 7.234, 1.061], [7.681, 6.885, 7.985], [9.436, 1.598, 3.851], [7.731, 5.347, 7.995], [5.232, 6.673, 3.217], [6.739, 0.483, 9.495], [6.274, 5.958, 3.617], [5.258, 9.174, 5.224], [1.861, 6.877, 6.964], [0.975, 3.792, 0.729], [8.504, 8.444, 0.771], [3.55, 2.238, 3.124], [1.343, 8.901, 0.72], [3.473, 8.348, 1.976], [5.817, 5.26, 1.323], [6.905, 10.164, 1.651], [8.492, 1.529, 4.936], [6.56, 4.775, 8.829], [1.789, 3.5, 8.658], [7.532, 8.971, 1.701], [1.009, 0.726, 5.331]], "H": [[6.006, 7.369, 1.432], [1.169, 1.207, 3.207], [1.689, 1.373, 5.889], [6.841, 4.353, 4.973], [5.168, 7.338, 9.434], [9.548, 9.197, 4.281], [1.862, 7.322, 5.971], [4.412, 4.499, 8.663], [2.018, 4.545, 8.452], [3.687, 5.346, 10.211], [6.5, 6.16, 6.342], [8.287, 6.087, 5.973], [0.522, 5.817, 4.492], [2.738, 8.796, 3.928], [5.856, 2.746, 1.177], [4.887, 3.43, 4.278], [0.678, 6.939, 0.056], [0.484, 4.134, 3.93], [0.001, 1.567, 8.45], [5.26, 4.516, 7.13], [9.28, 1.812, 9.893], [9.324, 8.321, 5.82], [4.142, 5.304, 5.336], [3.581, 5.098, 3.69], [7.221, 9.011, 6.02], [9.249, 4.876, 4.553], [0.582, 8.172, 8.699], [1.235, 6.978, 1.697], [6.725, 7.218, 8.367], [1.566, 4.285, 6.147], [2.632, 3.078, 9.208], [0.094, 4.039, 1.342], [4.231, 0.23, 3.069], [7.521, 8.474, 2.663], [6.996, 8.116, 4.536], [0.429, 7.917, 4.754], [6.629, 5.948, 4.625], [3.56, 2.775, 5.207], [2.267, 6.44, 10.012], [2.5, 5.814, 4.877], [0.076, 3.345, 6.242], [8.7, 6.018, 10.047], [9.283, 6.723, 3.433], [7.175, 2.875, 0.062], [4.712, 1.175, 1.688], [4.438, 2.446, 7.799], [1.509, 4.742, 0.641], [2.124, 7.289, 3.29], [7.178, 9.883, 4.504], [5.82, 3.005, 6.319], [4.039, 10.099, 7.753], [5.038, 4.491, 1.387], [8.711, 3.788, 9.842], [7.708, 0.877, 7.163], [3.555, 0.141, 5.491], [7.069, 9.277, 7.999], [3.597, 8.104, 5.959], [10.06, 9.594, 9.561], [9.838, 2.405, 1.972], [5.104, 7.224, 6.058], [3.638, 8.334, 9.39], [1.14, 9.457, 6.789], [4.589, 2.291, 9.55], [8.933, 0.942, 1.912], [4.406, 8.906, 2.137], [2.544, 6.025, 6.948], [6.527, 0.299, 2.608], [1.71, 2.954, 7.718], [2.282, 7.62, 7.647], [3.847, 10.221, 9.51], [2.727, 0.85, 8.449], [5.917, 1.231, 4.065], [2.416, 4.053, 3.019], [8.656, 0.734, 5.649], [6.708, 3.685, 8.839], [4.952, 6.025, 7.983]]}}, "run_times": ["melt and quenches on learned NEPs in LAMMPS, and an anneal on PET-MAD-S 1.6, 6 runs (152 atoms): 10,534 to 12,219 s each on 4 vCPUs (AMD EPYC).", "r²SCAN+rVV10 relaxation in VASP, 5 runs (152 atoms): 522 to 4,660 s each on 16 vCPUs (AMD EPYC, Intel Xeon).", "a step, with no result, 3 runs: 3,124 to 4,181 s each on 16 vCPUs (AMD EPYC, Intel Xeon).", "r²SCAN+rVV10 elastic constants in VASP, 5 runs (152 atoms): 935 to 2,446 s each on 16 vCPUs (AMD EPYC, Intel Xeon).", "HSE06 levels in VASP, 3 runs (152 atoms): 57 to 338 s each on 16 vCPUs (AMD EPYC, Intel Xeon).", "r²SCAN optical spectrum in VASP, 3 runs (152 atoms): 329 to 1,789 s each on 16 vCPUs (AMD EPYC, Intel Xeon)."]}